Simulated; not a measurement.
{"formula": "Sc8Mg", "space_group": "Fmmm", "property": "magnetic ground state among collinear orders", "method": {"name": "r²SCAN", "program": "dft", "known_error": "On metals with no moment on V to Ni or in an f shell in our tests, it told rightly whether a magnet has a net moment or is an antiferromagnet in 4 of 7, gave moments to 7 of 18 that have no magnetic order, and made weak magnets' moments several times too large. Its competing phases and elements may have used any of our builds. Put on one zero, their energies agreed within 0.13 meV per atom in nine of ten, but about one magnetic run in fifty ended in another state."}, "notes": ["The moments are spins alone, and a site's is that within a sphere whose radius is about 0.4 of its atom's shortest bond.", "A label such as Sc2 counts that element's sites, in the structure's order.", "r²SCAN can give a metal moments that are too large, or that the real one lacks, and can choose the wrong order."], "caution": "Some of these results are doubtful; see the notes after them.", "structure": {"cell": {"a": 4.748, "b": 13.173, "c": 14.29}, "sites": [["Sc", "8h", 0, 0.3316, 0], ["Sc", "8i", 0, 0, 0.3299], ["Sc", "16m", 0, 0.1689, 0.1665], ["Mg", "4a", 0, 0, 0]], "relaxed_in": "r²SCAN", "starting_structure": "a calculated one from the Alexandria database"}, "values": {"magnetic_order": "ferrimagnetic", "kind_of_order_is_decided_in_this_method": true, "net_moment_μB_per_formula_unit": 0.48, "magnetisation_T": 0.025, "site_moments_μB": {"Sc2": -0.57, "Sc1": 0.26, "Sc3": 0.24}, "spin_polarisation_at_fermi_level_percent": -12, "list_of_orders": [{"order": "parallel spins (0.6 μB on Sc)", "energy_meV_per_magnetic_atom": 0}, {"order": "the ground state's order (spins opposed in 32% of the Sc–Sc pairs at 3.28 Å, all at 3.31 Å, half at 4.65 Å and none at 4.67 Å)", "energy_meV_per_magnetic_atom": 26}, {"order": "spins opposed in none of the Sc–Sc pairs at 3.28 Å and all at 4.67 Å (0.6 μB on only half of the Sc)", "energy_meV_per_magnetic_atom": 38}, {"order": "spins opposed in 37% of the Sc–Sc pairs at 3.28 Å, none at 3.31 Å, none at 4.65 Å and none at 4.67 Å", "energy_meV_per_magnetic_atom": 60}]}, "ground_state": {"method": "r²SCAN", "program": "dft", "energy_above_hull_meV_per_atom": 63}, "notes_on_the_results": {"notes": ["By their coarse meshes of k-points, the list's energies can be several meV off.", "The polarisation is averaged over about 0.1 eV, and is negative since it favours the minority spin.", "The crystal's relaxation began in space group I4/mmm with 9 atoms in the primitive cell, and didn't keep that symmetry.", "The largest moments, on Sc, are outweighed by an opposed spin that is spread over the other atoms and between them.", "This is the lowest state found from 11 collinear starts. The list's distances and energies, per magnetic atom, are from rougher runs with fewer k-points, on the structure relaxed from parallel spins. With the two compared states relaxed and with the full k-points, this state lies 11.7 meV per magnetic atom below parallel spins. The list leaves out further states, from +64 up. The atoms that count as magnetic here are 1/4 of the Sc.", "This order ends lower than in the list, after a relaxation that strains the crystal by up to 5.8%."]}}